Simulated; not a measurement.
{"material": "ZnO with Mg on 16.7% of the cation sites, as a (0001) film at -2% biaxial strain", "wanted": "its permittivity, stiffness and piezoelectric constants", "series": ["ZnO with 8 Mg on cation sites, in a cell of 48 formula units, as a film: the strain changes", "ZnO with n Mg on cation sites, in a cell of 48 formula units, as a film at -2% strain: the number n changes"], "method": "Plane-wave PAW DFT in our DFT code, at 0 K, in a neutral periodic cell of 48 formula units, Zn40Mg8O48, with a smooth cutoff centred at 570 eV (510 in HSE06). Structures were searched with the learned potential PET-MAD, and relaxed on the forces of r²SCAN+rVV10. The cations are in one fixed quasi-random arrangement. The film is a bulk cell with no surfaces, whose plane is held at this strain from the same composition's stress-free wurtzite phase (positive is tensile). Its height is free. Values in r²SCAN, PBEsol and LDA are each relaxed again in that functional, on its own lattice. Gaps are between the last filled and the first empty level on four k-points that include Γ, after a search for lower electronic states, and HSE06's are on the r²SCAN+rVV10 structures. Optical permittivities and Born charges are by perturbation theory, on k-points that our DFT code refines. The ions' harmonic response, the stiffness and the Berry phases are by finite differences on a shifted 2×2×2 k-mesh.", "definitions": "Permittivities are relative and at fixed strain, stiffnesses are at fixed field, and piezoelectric constants are the proper ones. All are those of one domain, with no part from moving walls, hopping defects or a change of phase. Axis 3 is c, from a cation to the anion that it bonds along c, and the tensors are averaged about it. d33f = e33/C33 and e31f = e31 − e33·C13/C33 are a clamped film's, kt² = e33²/(e33² + ε₀·ε33·C33), and the sound speed is the longitudinal one at open circuit. Stiffnesses are the slopes of the stress in the strained state, and C13 is that of σ3. The effective polar frequency is that at which one vibration with all the Born charges' strength would give the ions' part of the permittivity. The shifts are means along axis 3, for a field or a strain along it, and linearity is tested only there. Coordinations are Hoppe's effective ones.", "known_errors": ["Mean errors of r²SCAN+rVV10 against measurements at room temperature, with marks that were set beforehand: undoped wurtzites' stiffness, 5% on 15 values (mark 10%); undoped wurtzites' piezoelectric constants, 17% on 6 values (mark 20%); undoped wurtzites' static permittivity, 8% on 5 values (mark 15%); d33 in wurtzite alloys other than AlScN, 57% on 4 values (mark 30%), which misses; their gain in d33, 37% on 6 changes with doping (mark 50%); wurtzites' optical permittivity, 12% on 11 values (mark 10%) and 37% on 5 changes with doping (mark 50%), which misses.", "For ZnO and its alloys alone, the sizes were off by these amounts: static permittivity +12 to +18% (2 values); constants e +9 to +43% (3 values); constants d +71 to +122% (2 values); stiffness −19 to +14% (5 values); optical permittivity +13 to +20% (7 values).", "Most alloys' measured values are films' or resonators', and laboratories differ by up to about half, so that error may not all be the method's. Strained films, GaN's piezoelectric constants and hosts other than AlN, GaN and ZnO weren't checked against measurements.", "Against denser k-meshes, in three alloys, the semilocal permittivities, stiffnesses and e33 moved by 0.2% at most, and the shears' e by under 2%.", "In 8 polar cells VASP, along our DFT code's patterns of shifts, differed on average by 12.6% in the ions' part of ε33, 1.2% in e33 and 0.3% in C33.", "In 12 nitride alloys, the standard deviation between two or three quasi-random arrangements was 0 to 8% in e33, 1 to 12% in d33f and 0 to 5% in ε33."], "phases": {"wurtzite": {"static_permittivity_33": {"r²SCAN+rVV10": 8.35, "r²SCAN": 8.46, "PBEsol": 9.32, "LDA": 8.73}, "static_permittivity_11": {"r²SCAN+rVV10": 7.69, "r²SCAN": 7.74, "PBEsol": 8.58, "LDA": 8.11}, "optical_permittivity_33": {"r²SCAN+rVV10": 4.09, "r²SCAN": 4.05, "PBEsol": 4.69, "LDA": 4.56}, "optical_permittivity_11": {"r²SCAN+rVV10": 3.94, "r²SCAN": 3.91, "PBEsol": 4.53, "LDA": 4.4}, "e33_C_per_m2": {"r²SCAN+rVV10": 1.12, "r²SCAN": 1.06, "PBEsol": 1.05, "LDA": 1.12}, "e31_C_per_m2": {"r²SCAN+rVV10": -0.77, "r²SCAN": -0.75, "PBEsol": -0.76, "LDA": -0.79}, "e15_C_per_m2": {"r²SCAN+rVV10": -0.6, "r²SCAN": -0.57, "PBEsol": -0.57, "LDA": -0.61}, "d33f_pm_per_V": {"r²SCAN+rVV10": 4.37, "r²SCAN": 4.21, "PBEsol": 4.29, "LDA": 4.17}, "e31f_C_per_m2": {"r²SCAN+rVV10": -1.3, "r²SCAN": -1.25, "PBEsol": -1.25, "LDA": -1.33}, "thickness_coupling_kt2_percent": {"r²SCAN+rVV10": 6.2, "r²SCAN": 5.6, "PBEsol": 5.2, "LDA": 5.7}, "C33_GPa": {"r²SCAN+rVV10": 255, "r²SCAN": 253, "PBEsol": 245, "LDA": 269}, "C11_GPa": {"r²SCAN+rVV10": 214, "r²SCAN": 214, "PBEsol": 204, "LDA": 221}, "C12_GPa": {"r²SCAN+rVV10": 136, "r²SCAN": 133, "PBEsol": 128, "LDA": 141}, "C13_GPa": {"r²SCAN+rVV10": 122, "r²SCAN": 117, "PBEsol": 114, "LDA": 128}, "C44_GPa": {"r²SCAN+rVV10": 34, "r²SCAN": 35, "PBEsol": 33, "LDA": 35}, "sound_speed_along_c_km_per_s": {"r²SCAN+rVV10": 7.11, "r²SCAN": 7.08, "PBEsol": 6.95, "LDA": 7.16}, "gap_eV": {"r²SCAN+rVV10": 1.6, "r²SCAN": 1.64, "PBEsol": 1.08, "LDA": 1.18, "HSE06": 2.94}, "lattice_constants_A": {"r²SCAN+rVV10": [3.167, 5.286], "r²SCAN": [3.176, 5.298], "PBEsol": [3.172, 5.302], "LDA": [3.131, 5.243]}, "what_explains_them_in_r²SCAN+rVV10": {"c_over_a": 1.669, "mean_u": 0.3707, "least_and_most_buckling_of_a_column_A": [0.68, 0.69], "volume_per_cation_site_A3": 22.96, "density_g_per_cm3": 5.391, "by_element": {"Zn": {"coordination": 4.0, "bond_A": 1.956, "bader_charge_e": 1.28, "born_charge_11_33_e": [2.02, 2.12], "shift_against_O_pm_per_MV_per_cm": 0.27, "shift_against_O_pm_per_percent_of_strain": 1.19}, "Mg": {"coordination": 4.0, "bond_A": 1.944, "bader_charge_e": 1.73, "born_charge_11_33_e": [1.91, 1.95], "shift_against_O_pm_per_MV_per_cm": 0.21, "shift_against_O_pm_per_percent_of_strain": 1.21}, "O": {"coordination": 4.0, "bond_A": 1.954, "bader_charge_e": -1.36, "born_charge_11_33_e": [-2.0, -2.09]}}, "mean_stress_in_the_plane_GPa": -4.5, "effective_polar_frequency_11_33_per_cm": [433, 425], "ions'_part_of_the_permittivity_33": {"linear": 4.26, "between fields of ±1 MV/cm": 4.26}, "with_the_ions_clamped": {"e33_C_per_m2": -0.64, "C33_GPa": 338}, "ions'_part_of_e33_C_per_m2": {"linear": 1.75, "between strains of ±0.5%": 1.75}}}}, "changes": {"from": "ZnO with Mg on 16.7% of the cation sites, as a (0001) film at 0% biaxial strain", "the wurtzite phase's static permittivity along c": {"r²SCAN+rVV10": -0.45, "r²SCAN": -0.46, "PBEsol": -0.47, "LDA": -0.44, "methods_agree_on_the_sign": "yes"}, "the wurtzite phase's e33, in C/m²": {"r²SCAN+rVV10": -0.25, "r²SCAN": -0.25, "PBEsol": -0.25, "LDA": -0.25, "methods_agree_on_the_sign": "yes"}, "the wurtzite phase's d33 with its plane clamped, in pm/V": {"r²SCAN+rVV10": -2.16, "r²SCAN": -2.06, "PBEsol": -2.09, "LDA": -1.97, "methods_agree_on_the_sign": "yes"}, "the wurtzite phase's thickness coupling kt², in %": {"r²SCAN+rVV10": -4.1, "r²SCAN": -3.9, "PBEsol": -3.5, "LDA": -3.7, "methods_agree_on_the_sign": "yes"}, "the wurtzite phase's C33, in GPa": {"r²SCAN+rVV10": 44, "r²SCAN": 43, "PBEsol": 41, "LDA": 46, "methods_agree_on_the_sign": "yes"}}, "r²SCAN+rVV10_structure_of_the_wurtzite_phase": {"cell_A": [[9.501, 0.0, 0.0], [0.0, 10.971, 0.0], [0.0, 0.0, 10.572]], "fractional_positions": {"Zn": "0.0003 0.9997 0.9990; 0.1669 0.2500 0.9997; 0.9997 0.1664 0.2495; 0.1668 0.4168 0.2501; 0.9995 0.9995 0.4995; 0.1664 0.2503 0.4993; 0.0003 0.1674 0.7497; 0.1687 0.4172 0.7494; 0.0011 0.5001 0.0005; 0.1666 0.7500 0.0005; 0.9999 0.6673 0.2491; 0.1653 0.9169 0.2502; 0.9989 0.4989 0.4997; 0.1662 0.7502 0.4999; 0.9998 0.6671 0.7493; 0.1665 0.9170 0.7495; 0.3331 0.9999 0.0006; 0.5005 0.2510 0.0002; 0.3334 0.1675 0.2506; 0.5010 0.4165 0.2511; 0.5003 0.2499 0.4998; 0.3339 0.1651 0.7498; 0.3342 0.4997 0.0023; 0.4983 0.7505 0.0013; 0.5010 0.9166 0.2503; 0.5005 0.7496 0.5006; 0.4992 0.9161 0.7505; 0.8330 0.2497 0.9997; 0.6672 0.1651 0.2501; 0.6668 0.9991 0.5006; 0.8332 0.2504 0.5005; 0.6664 0.1668 0.7500; 0.8339 0.4177 0.7509; 0.6655 0.4998 0.0018; 0.8344 0.7503 0.9998; 0.8332 0.9168 0.2496; 0.6682 0.5001 0.5010; 0.8324 0.7492 0.4999; 0.6669 0.6670 0.7507; 0.8341 0.9165 0.7504", "Mg": "0.3334 0.9999 0.4987; 0.4997 0.4161 0.7492; 0.3323 0.6683 0.2500; 0.3327 0.5003 0.5000; 0.3323 0.6664 0.7499; 0.6664 0.9999 0.9985; 0.8333 0.4156 0.2484; 0.6664 0.6674 0.2483", "O": "0.9997 0.0002 0.1844; 0.1666 0.2502 0.1851; 0.9997 0.1665 0.4350; 0.1673 0.4172 0.4357; 0.9999 0.0005 0.6849; 0.1674 0.2501 0.6850; 0.0002 0.1667 0.9349; 0.1675 0.4169 0.9352; 0.9992 0.4996 0.1858; 0.1668 0.7503 0.1855; 0.9996 0.6662 0.4350; 0.1671 0.9171 0.4355; 0.0006 0.4999 0.6852; 0.1671 0.7499 0.6855; 0.0003 0.6665 0.9347; 0.1670 0.9166 0.9348; 0.3332 0.0002 0.1862; 0.5006 0.2501 0.1856; 0.3334 0.1660 0.4357; 0.4995 0.4174 0.4370; 0.3334 0.9994 0.6834; 0.4999 0.2503 0.6855; 0.3338 0.1666 0.9353; 0.4999 0.4170 0.9341; 0.3339 0.5014 0.1875; 0.4993 0.7494 0.1867; 0.3330 0.6660 0.4350; 0.4994 0.9167 0.4359; 0.3352 0.5009 0.6848; 0.4989 0.7491 0.6862; 0.3329 0.6662 0.9349; 0.5002 0.9170 0.9359; 0.6666 0.9995 0.1832; 0.8331 0.2500 0.1852; 0.6669 0.1660 0.4354; 0.8331 0.4162 0.4333; 0.6666 0.9997 0.6860; 0.8332 0.2507 0.6856; 0.6664 0.1659 0.9355; 0.8333 0.4171 0.9364; 0.6678 0.5006 0.1871; 0.8326 0.7499 0.1852; 0.6664 0.6663 0.4334; 0.8331 0.9162 0.4348; 0.6661 0.4997 0.6864; 0.8330 0.7501 0.6850; 0.6662 0.6670 0.9365; 0.8326 0.9171 0.9355"}}, "run_times": ["one phase's search with PET-MAD, and its r²SCAN+rVV10 relaxations in our DFT code (96 atoms): 92 s on 4 vCPUs (AMD EPYC).", "one phase's search with PET-MAD, and its r²SCAN+rVV10 relaxations in our DFT code (96 atoms): 80 s on 8 vCPUs (AMD EPYC).", "one phase's r²SCAN+rVV10 relaxations in our DFT code as a clamped film, with starts and steps from PET-MAD (96 atoms): 82 s on 8 vCPUs (AMD EPYC).", "r²SCAN+rVV10 relaxations and responses to fields and strains, for 1 phase, in our DFT code (96 atoms): 121 s on one H200.", "the phases relaxed again in r²SCAN, in our DFT code, with steps from PET-MAD (96 atoms): 69 s on 8 vCPUs (AMD EPYC).", "r²SCAN relaxations and responses to fields and strains, for 1 phase, in our DFT code (96 atoms): 73 s on one H200.", "the phases relaxed again in PBEsol, in our DFT code, with steps from PET-MAD (96 atoms): 58 s on 8 vCPUs (AMD EPYC).", "PBEsol relaxations and responses to fields and strains, for 1 phase, in our DFT code (96 atoms): 63 s on one H200.", "the phases relaxed again in LDA, in our DFT code, with steps from PET-MAD (96 atoms): 79 s on 8 vCPUs (AMD EPYC).", "LDA relaxations and responses to fields and strains, for 1 phase, in our DFT code (96 atoms): 65 s on one H200.", "HSE06 single points in our DFT code, with a search for lower electronic states (96 atoms): 16 s on one H200."]}